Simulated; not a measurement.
{"formula": "SrTe3", "space_group": "Pnma", "property": "electric field gradients and quadrupole couplings", "method": {"name": "r²SCAN+rVV10", "program": "dft", "known_error": "In our tests on 74 crystals, 83 quadrupole couplings of various elements lay typically 10% from the measured ones, and within 25% four times in five, though small ones can be far off."}, "notes": ["The gradients are for atoms at rest. Vzz is the tensor's principal value of largest size. A coupling is the size of eQVzz/h, for the isotope's tabulated quadrupole moment Q (Stone, IAEA, INDC(NDS)-0833, 2021). A site's number counts its element's sites in the structure's order.", "Spin–orbit coupling is left out, which can move the gradients at and beside Te. In our tests it moved some heavy elements' by next to nothing, and Bi's in Bi₂Se₃ by over half.", "The remaining notes are on the crystal's structure and ground state.", "Without spin–orbit coupling, a narrow gap in r²SCAN+rVV10 of a compound of Sb, Te, Hg or Tl can be too wide as well as too narrow."], "caution": "The crystal's structure or ground state is in some doubt; see the notes after the results.", "structure": {"cell": {"a": 8.19, "b": 8.173, "c": 8.887}, "sites": [["Sr", "4c", 0.0697, 0.25, 0.1212], ["Te", "4c", 0.0909, 0.25, 0.7402], ["Te", "8d", 0.2399, 0.0034, 0.3852]], "relaxed_in": "r²SCAN+rVV10", "starting_structure": "a calculated one from the Alexandria database"}, "values": {"sites": {"Sr": {"Vzz_1e21_V_per_m2": 2.07, "asymmetry": 0.62, "Vzz_axis": "at 38° to its shortest bond (to Te)", "isotope": "87Sr", "quadrupole_coupling_size_MHz": 15.2, "highest_NQR_line_MHz": 2.46}, "Te1": {"Vzz_1e21_V_per_m2": -85.6, "asymmetry": 0.23}, "Te2": {"Vzz_1e21_V_per_m2": 68.9, "asymmetry": 0.11}}}, "ground_state": {"method": "r²SCAN+rVV10", "program": "dft", "energy_above_hull_meV_per_atom": 101, "magnetic_order": "none"}, "notes_on_the_results": {"notes": ["The remaining notes are on the crystal's structure and ground state.", "Another structure of this formula, one built by analogy with a form of BaTe₃, in space group P4/mbm, lies 18 meV per atom below the crystal."]}, "run_times": {"this_property": ["r²SCAN+rVV10 single point with electric field gradients (16 atoms, 72 k-points): 12 s on 16 vCPUs (Intel Xeon)."]}}